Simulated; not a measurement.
{"formula": "Tl2OsCl6", "space_group": "I4/mmm", "property": "a calculation that gave no result", "of": {"calculation": "magnetocrystalline anisotropy", "settings": {"functional": "r2SCAN", "self-consistent": true}}, "method": {"name": "magnetocrystalline anisotropy, for the crystal as relaxed in r²SCAN+rVV10", "program": "dft"}, "notes": ["The remaining notes are on the crystal's structure and ground state.", "Without a U, the gap in r²SCAN+rVV10 of a compound with moments on an open d shell can be several times too narrow.", "With spin–orbit coupling a gap in r²SCAN+rVV10 is usually too narrow, so it needn't be nearer the real one than the gap without.", "The magnetic orders were compared without spin–orbit coupling, which is strong on Os, and can change which is lowest.", "r²SCAN+rVV10 can choose the wrong magnetic order, or give one to a crystal that really has none."], "caution": "The crystal's structure or ground state is in some doubt; see the notes after the results.", "structure": {"cell": {"a": 7.013, "c": 9.247}, "sites": [["Tl", "4d", 0, 0.5, 0.25], ["Os", "2a", 0, 0, 0], ["Cl", "4e", 0, 0, 0.2488], ["Cl", "8h", 0.2369, 0.2369, 0]], "relaxed_in": "r²SCAN+rVV10", "starting_structure": "a calculated one, made by putting other elements into a structure from the Materials Project or the Crystallography Open Database and relaxing it with the learned potential PET-OMat"}, "ground_state": {"method": "r²SCAN+rVV10", "program": "dft", "energy_above_hull_meV_per_atom": 0, "magnetic_order": "antiferromagnetic", "kind_of_order_is_decided_in_this_method": false}, "notes_on_the_results": {"notes": ["The anisotropy is not settled, since with spin–orbit coupling it is left with under 0.1 eV of gap. The finest k-mesh has 32 points, with a smearing of 0.05 eV.", "The remaining notes are on the crystal's structure and ground state.", "The crystal's relaxation began in space group Fm-3m with 9 atoms in the primitive cell, and didn't keep that symmetry.", "The magnetic order is undecided, since the states that were compared may fill their orbitals differently.", "Against the structure on which the magnetic orders were first compared, the lowest one's relaxation strains the crystal by up to 4.3% and shifts atoms by up to 0.08 Å."]}, "run_times": {"this_calculation": ["r²SCAN single point with force-theorem magnetic anisotropy, stopped by an error (18 atoms, 32 k-points, spin-polarised): 43 s on 16 vCPUs (Intel Xeon).", "r²SCAN single point (18 atoms, 32 k-points, spin-polarised): 28 s on 4 vCPUs (Intel Xeon).", "pymatgen, Ewald sums of magnetic dipoles: 1 s on 4 vCPUs (AMD EPYC).", "r²SCAN+SOC single point (18 atoms, 32 k-points): 72 s on 16 vCPUs (Intel Xeon).", "Together these used 33 vCPU-minutes."]}}